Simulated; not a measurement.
{"property": "how strain changes a point defect's energies", "host": "fcc Au", "formula": "Au", "defect": "Mn on a site of Au", "symbol": "Mn_Au", "method": "Plane-wave PAW DFT, in a supercell of 108 sites with 6×6×6 k-points, Methfessel–Paxton smearing of 0.2 eV and the defect's own symmetry, at 0 K and without vibrations, dispersion or spin–orbit coupling. It started on that site and was rattled and relaxed, and no other site was searched. PBEsol relaxed the atoms to 0.005 eV/Å without strain, and to 0.01 at each strain of the series. r²SCAN and RPBE each moved the atoms again, without strain. Each method has its own lattice and elastic constants, and its cutoff's middle is 390 eV in PBEsol, 570 eV in r²SCAN and 390 eV in RPBE. Each relaxed cell was searched for lower electronic states of that symmetry. A strained one starts from the unstrained structure and magnetic order, so another form may come lower under strain. Dipoles come from the stress less the perfect supercell's, averaged over the defect's own symmetry.", "known_error": "On about 4×4×4 k-points the main method (PBEsol, or RPBE in Fe, Co and Ni) missed 63 measured volumes of solutes and vacancies in elemental metals by just over 25% of their mean size on average, with every clear sign right, which narrowly fails a mark that was set beforehand. It was worst in iron and for both vacancies that were checked, whose contractions came out about twice the measured ones. No compound was checked. The series' departures from straight lines depend on the k-mesh, and are unsure.", "definitions": "Strain and stress are positive in tension. The conventional cell's a lies along x and its b in the plane of x and y, and tensors are listed as xx, yy, zz, yz, xz and xy. The elastic dipole is minus the formation energy's slope in the strain, with the atoms' chemical potentials fixed. The relaxation volume is that energy's slope in the pressure, where 1 Å³ is 6.24 meV/GPa. It's the crystal's change of volume at a fixed number of sites. An atom's listed neighbours are only its nearest, and may leave out bonds that are over about a tenth longer. Under biaxial strain the crystal is a film on the named plane with a free face, and under uniaxial stress a bar along the named direction with free sides, both by linear elasticity.", "notes": [], "host_crystal": {"space_group": "Fm-3m", "a_b_c_Å": {"PBEsol": [4.083, 4.083, 4.083], "r²SCAN": [4.124, 4.124, 4.124], "RPBE": [4.198, 4.198, 4.198]}, "volume_per_atom_Å3": {"PBEsol": 17.01, "r²SCAN": 17.54, "RPBE": 18.5}, "bulk_modulus_GPa": {"PBEsol": 175, "r²SCAN": 154, "RPBE": 121}, "elastic_constants_in_PBEsol_GPa": {"C11": 193, "C12": 166, "C44": 34}}, "structure_in_PBEsol": {"point_group_within_0.04_Å": "m-3m", "in_words": "One Mn has 12 Au at 2.85 Å, and lies on a site of Au, which in the perfect crystal has 12 neighbours at a mean 2.89 Å. The largest moments, in μB, are 4.02 on Mn.", "nearest_atoms_Å": ["Mn 0.00 0.00 0.00", "Au 2.02 2.02 0.00", "Au 2.02 0.00 2.02", "Au 2.02 0.00 -2.02", "Au -2.02 2.02 0.00", "Au -2.02 -2.02 0.00", "Au 0.00 -2.02 -2.02", "Au -2.02 0.00 2.02", "Au 0.00 2.02 2.02", "Au 0.00 -2.02 2.02", "Au 2.02 -2.02 0.00", "Au -2.02 0.00 -2.02", "Au 0.00 2.02 -2.02"]}, "change_in_the_cell's_moment_μB": {"PBEsol": 4.4, "r²SCAN": 4.5, "RPBE": 4.4}, "guest's_moment_μB": {"PBEsol": 4.0, "r²SCAN": 4.3, "RPBE": 4.2}, "Bader_charges_and_volumes_in_PBEsol": "Mn +0.98 e and 11.1 Å³", "elastic_dipole_eV": {"PBEsol": [-2.5, -2.5, -2.5, 0.0, 0.0, 0.0], "r²SCAN": [-1.8, -1.8, -1.8, 0.0, 0.0, 0.0], "RPBE": [-1.7, -1.7, -1.7, 0.0, 0.0, 0.0]}, "relaxation_volume_Å3": {"PBEsol": -2.3, "r²SCAN": -1.8, "RPBE": -2.3}, "slopes_of_the_formation_energy": {"meV_per_%_of_biaxial_strain": {"(1 1 1)": {"PBEsol": 16, "r²SCAN": 9, "RPBE": 10}}, "meV_per_%_of_strain_under_uniaxial_stress": {"[1 0 0]": {"PBEsol": 2, "r²SCAN": 1, "RPBE": 1}}}, "agreement_of_the_methods": "Each of the defect's volumes and slopes has 3 methods. Of the 2 that aren't close to zero, they agree on every sign, and their range is a median 30% of the largest size.", "series_in_PBEsol": {"hydrostatic_pressure": {"volume_change_%": [-1.5, 0.0, 1.5], "pressure_GPa": [2.75, 0.0, -2.5], "defect": {"change_in_formation_energy_meV": [-40, 0, 35], "mean_distance_from_Mn_to_its_12_nearest_Au_Å": [2.835, 2.85, 2.864]}}, "biaxial_strain_on_(1 1 1)": {"strain_%": [-2.0, -1.0, 0.0, 1.0, 2.0], "stress_GPa": [-4.1, -1.83, 0.0, 1.45, 2.59], "volume_change_per_unit_strain": 0.62, "defect": {"change_in_formation_energy_meV": [-61, -30, 0, 3, 6], "mean_distance_from_Mn_to_its_12_nearest_Au_Å": [2.838, 2.844, 2.85, 2.855, 2.861]}}, "uniaxial_stress_along_[1 0 0]": {"strain_%": [-1.0, 0.0, 1.0], "stress_GPa": [-0.35, 0.0, 0.42], "volume_change_per_unit_strain": 0.07, "defect": {"change_in_formation_energy_meV": [-4, 0, -1], "mean_distance_from_Mn_to_its_12_nearest_Au_Å": [2.849, 2.85, 2.85]}}}, "run_times": ["PBEsol relaxation, in the DFT code (108 atoms): 160 s on 32 vCPUs (Intel Xeon).", "PBEsol relaxation and search for lower states of the perfect supercell, in the DFT code (108 atoms): 96 s on 32 vCPUs (Intel Xeon).", "PBEsol relaxation and search for lower states, in the DFT code (108 atoms): 159 s on 32 vCPUs (Intel Xeon).", "PBEsol relaxations and searches for lower states under strain of the perfect supercell, in the DFT code, 3 runs (108 atoms): 174 to 736 s each on 32 vCPUs (AMD EPYC).", "PBEsol relaxations and searches for lower states under strain, in the DFT code, 3 runs (108 atoms): 464 to 800 s each on 32 vCPUs (AMD EPYC, Intel Xeon).", "r²SCAN relaxation and search for lower states of the perfect supercell, in the DFT code (108 atoms): 191 s on 32 vCPUs (Intel Xeon).", "r²SCAN relaxation and search for lower states, in the DFT code (108 atoms): 236 s on 32 vCPUs (AMD EPYC).", "RPBE relaxation and search for lower states of the perfect supercell, in the DFT code (108 atoms): 80 s on 32 vCPUs (AMD EPYC).", "RPBE relaxation and search for lower states, in the DFT code (108 atoms): 128 s on 32 vCPUs (Intel Xeon)."]}